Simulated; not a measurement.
{"formula": "Sr2AgAs2", "space_group": "C2/m", "property": "plasma frequency and Fermi velocity", "method": {"name": "r²SCAN+rVV10", "program": "The DFT code and BoltzTraP2 26.3.1", "known_error": "In our tests on 28 metals, its plasma frequencies missed the measured ones by 13% in the median and were mostly too high, most of all in the magnets Fe and FeSn, at 1.7 and 2.6 times the measured."}, "caution": "Some of these results are doubtful; see the notes after them.", "values": {"plasma_frequency_eV": null, "rms_fermi_velocity_1e5_m_per_s": null, "resistivity_times_mean_free_path_1e-16_ohm_m2": null}, "structure": {"cell": {"a": 11.603, "b": 4.43, "c": 11.113, "beta": 112.39}, "sites": [["Sr", "4i", 0.0859, 0, 0.4076], ["Sr", "4i", 0.3063, 0, 0.8504], ["Ag", "4i", 0.4197, 0, 0.1823], ["As", "4i", 0.0522, 0, 0.9208], ["As", "4i", 0.3338, 0, 0.3635]], "relaxed_in": "r²SCAN+rVV10", "starting_structure": "a calculated one from the Alexandria database"}, "ground_state": {"method": "r²SCAN+rVV10", "program": "dft", "energy_above_hull_meV_per_atom": 87, "magnetic_order": "none"}, "notes_on_the_results": {"notes": ["BoltzTraP2 interpolated the bands from 614 irreducible k-points. The sums over the Fermi surface are at 300 K, without spin–orbit coupling. The plasma frequency is Drude's, unscreened. All electrons are taken to have one mean free path λ, which isn't calculated. Correlations that make electrons heavier are left out. The figures below failed a check, so they are only a guide, and aren't given as values.", "The plasma frequency is 0.55 eV along b, 0.47 at 13° from [10−1] and 0.20 at 11° from [101], with a root mean square of 0.44. The root-mean-square velocity is 3.40 × 10⁵ m/s. On their own k-mesh, these sums have 0.017 states per eV and atom at the Fermi level.", "The resistivity times λ is 601 × 10⁻¹⁶ Ω m² along b, 780 at 13° from [10−1] and 3400 at 10° from [101], with a harmonic mean of 927. A product of over 999 isn't given as a value, since it is only rough, and the k-mesh's noise can make it far too low.", "With under 0.02 states per eV and atom at the Fermi level the sums are unsure, since the k-meshes may miss or misjudge such small pockets of carriers.", "The remaining notes are on the crystal's structure and ground state.", "The ground state's bands, in r²SCAN+rVV10, touch or overlap only slightly, and that functional can close a real gap."]}, "run_times": {"this_property": ["r²SCAN+rVV10 single point with band energies, 5 runs (10 atoms, 200 k-points): from 20 s (bands at 320 k-points) to 54 s (bands at 238 k-points) on 16 vCPUs (Intel Xeon), summing to 2.8 min.", "BoltzTraP2, band interpolation and Boltzmann transport, 3 runs (10 atoms, 3 bands): from 3 s (82 irreducible k-points) to 3 s (614 irreducible k-points) on 4 vCPUs (AMD EPYC), summing to 9 s.", "Together these used 45 vCPU-minutes."]}}